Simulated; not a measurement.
{"formula": "Pr(SO4)(OH)", "space_group": "P2_1/c", "property": "orbital make-up of the electronic states", "method": {"name": "r²SCAN, with Löwdin's projections of the states", "program": "our DFT code", "known_error": "In our tests on 61 crystals, our DFT code and VASP agreed within 0.05 eV on a centre and 1 point on a share nine times in ten, but another choice of orbitals often changes a share by 10 to 60% of itself, and typically moves a centre by 0.1 eV, or by 0.3 for an early metal's d and 0.7 for a metal's p."}, "notes": ["Our DFT code projects the states on free atoms' orbitals, made orthogonal by Löwdin's method, and our own script averages over energy, so counts and shares are approximate.", "A shell's centre is the mean energy of the middle 80% of its filled states, over all its element's atoms, and its marks are the means around their 10% and 90% points. Its count includes its share of the bonds, so a formally empty shell has one too.", "What a shell has below the lowest energy that is counted, as in the 2s bands of N, O and F, is left out, so its count can be short.", "Energies are from the valence-band top, and states are counted down to −12 eV. A shell may have gaps between its marks, so its centre is a mean and needn't be a level. Weight in a distant band can pull a mark far out, and the centre too.", "The shares of the highest filled and the lowest empty state are means over any states that are degenerate with them. Those within 0.3 eV can differ, since a flatter band nearby can outweigh that state.", "The rest of the states lies in shells that aren't named, such as most elements' outer s, or in no orbital, as between the atoms. Most metals' empty p shells aren't projected on, so their neighbours' counts and shares take in part of that weight.", "The d shell of Pr is wide enough to take in part of the neighbours' states, so its weight in the filled states can be too high.", "The remaining notes are on the crystal's structure and ground state.", "Pr is calculated as trivalent, with its 4f electrons held in the core, so their moment and levels are left out. Its PAW file is pslibrary's, regenerated with an added f projector that was set by agreement with VASP.", "Pr's filled 4f level can really lie above the anions' bands, and narrow the gap greatly.", "The gap in r²SCAN is usually too narrow, unless a real 4f level lies inside it."], "structure": {"cell": {"a": 4.52, "b": 12.578, "c": 7.091, "beta": 111.38}, "sites": [["Pr", "4e", 0.1636, 0.0653, 0.3017], ["H", "4e", 0.2096, 0.6542, 0.972], ["S", "4e", 0.4031, 0.1448, 0.8857], ["O", "4e", 0.198, 0.0688, 0.9482], ["O", "4e", 0.2254, 0.2438, 0.816], ["O", "4e", 0.2368, 0.586, 0.0402], ["O", "4e", 0.3055, 0.6653, 0.441], ["O", "4e", 0.4696, 0.0953, 0.7162]], "relaxed_in": "r²SCAN", "starting_structure": "a measured one from the Crystallography Open Database"}, "values": {"filled_shells": {"Pr 5d": {"electrons_per_atom": 1.1, "centre_eV": -3.2, "lower_mark_eV": -7.1, "upper_mark_eV": -0.7}, "H 1s": {"electrons_per_atom": 0.3, "centre_eV": -4.61, "lower_mark_eV": -5.4, "upper_mark_eV": -3.5}, "S 3p": {"electrons_per_atom": 1.2, "centre_eV": -6.05, "lower_mark_eV": -6.5, "upper_mark_eV": -4.0}, "O 2p": {"electrons_per_atom": 4.9, "centre_eV": -2.52, "lower_mark_eV": -6.3, "upper_mark_eV": -0.3}}, "shares_within_0.3_eV_of_the_valence_band_top_percent": {"O 2p": 97, "Pr 5d": 1, "the rest": 2}, "shares_within_0.3_eV_of_the_conduction_band_bottom_percent": {"Pr 5d": 84, "O 2p": 5, "S 3p": 2, "the rest": 9}, "shares_of_the_highest_filled_state_percent": {"O 2p": 97, "Pr 5d": 1, "the rest": 2}, "shares_of_the_lowest_empty_state_percent": {"Pr 5d": 82, "O 2p": 5, "H 1s": 1, "S 3p": 1, "the rest": 11}}, "ground_state": {"method": "r²SCAN", "program": "our DFT code", "energy_above_hull_meV_per_atom": 0, "magnetic_order_without_4f_moments": "none"}, "run_times": {"this_property": ["Our DFT code, r²SCAN single point with density of states (32 atoms, 72 k-points, 585-point k-mesh for the density of states): 70 s on 16 vCPUs (AMD EPYC)."]}}